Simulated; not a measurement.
{"formula": "Sc7Ir2Te2", "space_group": "Imm2", "property": "relaxed structure and formation energy", "method": {"name": "r²SCAN", "program": "dft", "known_error": "On alloys and other crystals with few anions or none in our tests, it missed measured formation enthalpies by 0.05 eV per atom and volumes by 1.5% on average. Its competing phases and elements may have used any of our builds. Put on one zero, their energies agreed within 0.13 meV per atom in nine of ten, but about one magnetic run in fifty ended in another state."}, "notes": ["A learned potential took the relaxation's first steps, and DFT finished it. No distortion of lower symmetry was looked for, except any that an order of spins or orbitals brings, so the crystal may be unstable against one.", "The values with spin–orbit coupling rest on a further run, with no atom moved. All the others leave it out.", "The hull is built from a list of measured and predicted phases of these elements, in the same method. Most of those were relaxed by a learned potential and then loosely by DFT, which in a few left the potential's cell as it was.", "In our tests the cohesive energies of 22 transition metals missed by 0.4 eV per atom on average, and a compound carries its elements' errors in proportion.", "The states at the Fermi level are averaged over about 0.1 eV.", "A label such as Sc1 counts that element's sites, in the structure's order.", "The formation energy is relative to hcp Sc (ferromagnetic in r²SCAN, unlike the real metal; the moments lower that metal by about 40 meV per Sc atom), fcc Ir and trigonal Te.", "Our list of phases has no other structure of this formula, so none was compared."], "values": {"formation_energy_eV_per_atom": -0.977, "energy_above_hull_meV_per_atom": 6, "cohesive_energy_eV_per_atom": 5.25, "band_gap_eV": 0.0, "states_at_fermi_level_per_eV_per_atom": 0.57, "unenhanced_sommerfeld_coefficient_mJ_per_K2_per_mol_of_atoms": 1.34, "density_g_per_cm3": 6.53, "volume_Å3_per_atom": 22.08, "magnetic_order": "none", "formation_energy_with_spin_orbit_eV_per_atom": -0.972, "band_gap_with_spin_orbit_eV": 0.0, "states_at_fermi_level_with_spin_orbit_per_eV_per_atom": 0.55, "dimensions_of_bonding": 3, "is_polar": true, "nearest_neighbours_Å": {"Sc–Ir": 2.66, "Sc–Te": 2.92}, "neighbours": {"Sc1": "3 Te at 3.00 Å, 2 Ir at 3.43 Å and 10 Sc (4 at 3.48, 4 at 3.52 and 2 at 3.78 Å)", "Sc2": "2 Ir at 2.70 Å, 3 Te (1 at 2.92 and 2 at 3.03 Å) and 9 Sc at 3.22 to 3.86 Å", "Sc3": "3 Ir (2 at 2.66 and 1 at 2.92 Å), 1 Te at 2.94 Å and 8 Sc at 3.22 to 3.52 Å", "Sc4": "3 Ir (2 at 2.73 and 1 at 3.43 Å), 2 Te at 2.98 Å and 10 Sc at 3.30 to 3.78 Å", "Ir": "9 Sc (7 at 2.66 to 2.92 and 2 at 3.43 Å)", "Te1": "7 Sc (2 at 2.92, 4 at 2.98 and 1 at 3.00 Å)", "Te2": "8 Sc (2 at 2.94, 2 at 3.00 and 4 at 3.03 Å)"}, "shortest_distances_of_other_pairs_Å": {"Ir–Ir": 3.78}, "lowest_mixture_of_other_formulas": [{"formula": "Sc11Ir4", "space_group": "Fm-3m", "share_of_atoms": 0.633, "formation_energy_eV_per_atom": -0.746, "structure_is_from": "the Materials Project"}, {"formula": "Sc7Te8", "space_group": "P-1", "share_of_atoms": 0.341, "formation_energy_eV_per_atom": -1.411, "structure_is_from": "our own calculations"}, {"formula": "ScIr", "space_group": "Pm-3m", "share_of_atoms": 0.026, "formation_energy_eV_per_atom": -1.122, "structure_is_from": "the Materials Project"}], "energy_above_that_mixture_meV_per_atom": 6}, "structure": {"cell": {"a": 3.781, "b": 14.469, "c": 8.878}, "sites": [["Sc", "2a", 0, 0, 0], ["Sc", "4d", 0, 0.1334, 0.4156], ["Sc", "4d", 0, 0.3123, 0.6353], ["Sc", "4d", 0, 0.3553, 0.2708], ["Ir", "4d", 0, 0.2342, 0.938], ["Te", "2a", 0, 0, 0.6625], ["Te", "2b", 0, 0.5, 0.7623]], "relaxed_in": "r²SCAN", "before_relaxation": {"source": "a calculated one, made by putting other elements into a structure from the Materials Project or the Crystallography Open Database and relaxing it with the learned potential PET-OMat", "space_group": "Imm2", "cell": {"a": 3.783, "b": 14.65, "c": 8.853}, "sites": [["Sc", "2a", 0, 0, 0], ["Sc", "4d", 0, 0.1337, 0.416], ["Sc", "4d", 0, 0.3148, 0.6325], ["Sc", "4d", 0, 0.353, 0.2666], ["Ir", "4d", 0, 0.2353, 0.9349], ["Te", "2a", 0, 0, 0.6634], ["Te", "2b", 0, 0.5, 0.7636]]}}, "notes_on_the_results": {"notes": ["Through its 1 to 3 Te, each Sc shares a face with 0 to 1 Sc, edges with 0 to 2 Sc, and corners with 7 to 16 Sc (Sc–Te–Sc 65 to 142°). That count leaves out Ir.", "The relaxed crystal is itself among the listed phases, one from Alexandria.", "No lower state came from starting with parallel or opposed spins. The first, coarse run had moments, which died in the relaxation."]}, "run_times": {"relaxation_and_ground_state": ["The learned potential PET-MAD, first guess at the structure, which DFT may not use (11 atoms): 19 s on 4 vCPUs (AMD EPYC).", "r²SCAN single point, 8 runs (11 atoms): from 16 s (135 k-points, light settings) to 39 s (135 k-points, spin-polarised, light settings) on 4 vCPUs (AMD EPYC), summing to 3.3 min.", "r²SCAN single point, 4 runs: from 24 s (11 atoms, 432 k-points) to 51 s (22 atoms, 96 k-points, spin-polarised, light settings) on 16 vCPUs, summing to 2.7 min.", "r²SCAN relaxation, 2 runs (11 atoms, 192 k-points, spin-polarised, 6 steps): 43 to 44 s each on 16 vCPUs (AMD EPYC).", "r²SCAN single point with band energies (11 atoms, 216 k-points, bands at 166 k-points): 21 s on 16 vCPUs (AMD EPYC).", "r²SCAN single point with density of states (11 atoms, 96 k-points, 768-point k-mesh for the density of states): 14 s on 16 vCPUs (AMD EPYC).", "r²SCAN+SOC single point with density of states (11 atoms, 96 k-points, 768-point k-mesh for the density of states): 64 s on 16 vCPUs (AMD EPYC).", "Together these used 1.8 vCPU-hours."]}}